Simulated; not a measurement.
{"layers_of": "Al", "formula": "Al", "series": "Only the coverage changes.", "face": "Mo(111)", "about": "Part of a network of reactions for the thermal atomic layer deposition of Mo on itself. The slab was cut from the crystal at rev-vdW-DF2's lattice (a = 3.149 Å), and is 9.7 Å thick, with its lowest 50% of atoms held. In rev-vdW-DF2 its surface energy is 8% above that of the lowest face that was tried, (110). In rev-vdW-DF2's tests of this slab with Cl, CO and an adatom, a finer k-mesh than the energies' moved an energy of adsorption by up to 0.03 eV (1.5%), a wider cell (where the site was the same) by 0.010 eV (0.6%), and more held layers by 0.06 eV (3.7%), where the percentages are of those energies' mean size.", "method": "Plane-wave PAW DFT in our DFT code. rev-vdW-DF2 made the structures and vibrations, from starts that learned potentials proposed, and r²SCAN+rVV10, optB88-vdW and RPBE are single points on those structures. optB88-vdW is close kin to rev-vdW-DF2, so their agreement shows little. RPBE has no dispersion, so it binds large fragments too weakly, to the slab and to each other. A star marks what is adsorbed. Energies are electronic, with no zero-point energy unless they say so. PET-MAD ran with D3 dispersion. The slab is Mo84, with its lowest 42 atoms held, in a cell of 1.20 nm² by 25 Å, with a dipole correction. Its k-mesh is 2×2 shifted for structures and 3×3 shifted for energies, which are extrapolated from a Gaussian smearing of 0.2 eV. Each energy had a search for lower electronic states. rev-vdW-DF2's also tested for a magnet, and the other methods have spin only where it found one. Each layer is the lowest that was found with every copy whole and touching the slab, and with no atom of the slab over about 1.8 Å from its site. It has to repeat with the cell, so an order that doesn't fit is missed. Copies may not come within bonding distance, of about 1.25 single bonds, except by metal, Si or B atoms, or as bare P. Nothing here tests a layer against breaking up, or against a compound of the film.", "known_errors": ["Against 9 binding energies of H, O and small molecules on Ru, Rh and Ir, derived from measurements, the mean absolute error was 0.33 eV (29% of the mean size) in rev-vdW-DF2, 0.49 (43%) in r²SCAN+rVV10, 0.33 (29%) in optB88-vdW and 0.29 (25%) in RPBE. In rev-vdW-DF2, all of them were too strong. RPBE's error is mostly that of NH₃ and two alkanes, which it binds too weakly or not at all. In rev-vdW-DF2, 7 differences between them of over 0.2 eV (0.61 on average) were 25% off, and 100% had the right sign. So rev-vdW-DF2 missed our pass mark (0.2 eV and 25%, with differences under 50% off and 85% right in sign). Trends between faces are barely tested. No measured case had a halogen, a precursor or a large ligand, or was on Mo or a compound.", "Against the 7 densest layers seen in vacuum on Ru and Rh, the mean absolute error was 0.10 of a layer (17% of the mean size) in rev-vdW-DF2, 0.14 (23%) in r²SCAN+rVV10, 0.10 (17%) in optB88-vdW and 0.08 (14%) in RPBE. Ours end where one more molecule binds by under 30 kT, partly at assumed temperatures, and Cl's and Br's were 56% and 31% too dense in rev-vdW-DF2, though slow sticking may limit the measured ones. Against 2 measured falls of binding with coverage on Ru, the mean absolute error was 0.18 eV (41% of the mean size) in rev-vdW-DF2, 0.15 (34%) in r²SCAN+rVV10, 0.18 (40%) in optB88-vdW and 0.07 (16%) in RPBE. So rev-vdW-DF2 met our pass mark (20% in the layers, and 0.2 eV and 50% in the falls). No measured case was of a large ligand, or on Mo or a compound.", "For 42 random fragments and faces, a search twice as long from another seed differed by 0.010 eV a copy on average over 216 counts (4% of their mean change with coverage), and 0.24 at worst, where no atom of the slab had moved by over 0.8 Å. Where one had, it was 0.037 eV a copy on average over 69 counts (11% of their mean change with coverage), and 0.23 at worst.", "In 54 random cases with no spin in the narrower cells, VASP's r²SCAN+rVV10 gave the changes in a copy's mean energy with coverage within 0.011 eV of this program's on average (2.4% of their mean size), and 0.05 eV at worst."], "search": "At each count the learned potential PET-MAD began 64 to 80 relaxations, of ordered and random arrangements and of changes to the lowest. Another learned potential also ranked the lowest, with short anneals. DFT relaxed up to 4 of each count, and a lower one may exist.", "reaction": "Al(solid) → Al*", "how_to_read": "A further copy's energy is the mean for those added since the row before. Structures have z from the clean slab's highest atom. Only the last listed copy vibrates, with everything else still, and it needn't be a typical one.", "clean_face_in_rev-vdW-DF2": {"sides_Å": [[11.78, 0.0], [-5.89, 10.2]], "repeats_of_its_smallest_cell": 7, "work_function_eV": 4.27, "highest_atoms_Å": "Mo 2.52 6.31 -1.44; Mo 5.88 3.40 -1.44; Mo 9.25 0.48 -1.44; Mo -1.69 4.86 -1.44; Mo 1.68 1.94 -1.44; Mo -0.85 9.23 -1.44; Mo 6.72 7.77 -1.44; Mo -0.01 6.80 -0.72; Mo 3.36 3.88 -0.72; Mo 6.73 0.97 -0.72; Mo 7.57 5.34 -0.72; Mo -0.85 2.43 -0.72; Mo -3.37 9.71 -0.72; Mo 4.20 8.26 -0.72; Mo 1.67 8.74 0.00; Mo 5.04 5.83 0.00; Mo 8.41 2.91 0.00; Mo -2.53 7.28 0.00; Mo 0.83 4.37 0.00; Mo 4.20 1.45 0.00; Mo -0.01 0.00 0.00"}, "layers": [{"copies": 1, "per_nm²": 0.8, "each_further_copy_eV": {"rev-vdW-DF2": -1.38, "r²SCAN+rVV10": -1.51, "optB88-vdW": -1.38, "RPBE": -1.27, "range": "0.24 eV, 17% of their mean size (0.13 eV without RPBE)", "signs": "agree"}, "in_rev-vdW-DF2": {"copies_by_their_bonds": {"Al to 7 Mo": 1}, "bonds_to_the_slab_Å": {"Al–Mo": "2.61 to 3.04"}, "mean_bader_charge_e": 0.37, "work_function_eV": 4.33, "largest_move_of_a_slab_atom_Å": 0.2, "the_last_copy's_wavenumbers_cm-1": "191 192 267", "structure_Å": "Al 5.04 -0.98 0.98"}}, {"copies": 3, "per_nm²": 2.5, "each_further_copy_eV": {"rev-vdW-DF2": -1.35, "r²SCAN+rVV10": -1.42, "optB88-vdW": -1.36, "RPBE": -1.2, "range": "0.22 eV, 17% of their mean size (0.07 eV without RPBE)", "signs": "agree"}, "mean_of_all_copies_eV": {"rev-vdW-DF2": -1.36, "r²SCAN+rVV10": -1.45, "optB88-vdW": -1.36, "RPBE": -1.22}, "in_rev-vdW-DF2": {"copies_by_their_bonds": {"Al to 7 Mo": 3}, "bonds_to_the_slab_Å": {"Al–Mo": "2.63 to 3.04"}, "to_the_nearest_other_copy_Å": "4.46 to 4.47", "mean_bader_charge_e": 0.42, "work_function_eV": 4.46, "largest_move_of_a_slab_atom_Å": 0.2, "the_last_copy's_wavenumbers_cm-1": "190 200 259", "structure_Å": "Al 1.66 1.94 0.99; Al 5.88 3.41 0.99; Al -0.84 9.22 0.99"}}, {"copies": 7, "per_nm²": 5.8, "each_further_copy_eV": {"rev-vdW-DF2": -1.44, "r²SCAN+rVV10": -1.41, "optB88-vdW": -1.44, "RPBE": -1.22, "range": "0.22 eV, 16% of their mean size (0.03 eV without RPBE)", "signs": "agree"}, "mean_of_all_copies_eV": {"rev-vdW-DF2": -1.41, "r²SCAN+rVV10": -1.43, "optB88-vdW": -1.41, "RPBE": -1.22}, "in_rev-vdW-DF2": {"copies_by_their_bonds": {"Al to 7 Mo": 7}, "bonds_to_the_slab_Å": {"Al–Mo": "2.68 to 3.00"}, "to_the_nearest_other_copy_Å": "4.45", "mean_bader_charge_e": 0.48, "work_function_eV": 4.72, "largest_move_of_a_slab_atom_Å": 0.21, "the_last_copy's_wavenumbers_cm-1": "201 202 244", "structure_Å": "Al -0.85 9.24 1.03; Al 2.52 6.32 1.03; Al 9.25 0.49 1.03; Al 5.88 3.41 1.03; Al 1.68 1.95 1.03; Al 6.73 7.78 1.03; Al -1.69 4.86 1.03"}}, {"copies": 8, "per_nm²": 6.7, "each_further_copy_eV": {"rev-vdW-DF2": -1.0, "r²SCAN+rVV10": -1.22, "optB88-vdW": -0.97, "RPBE": -1.01, "range": "0.25 eV, 24% of their mean size (0.25 eV without RPBE)", "signs": "agree"}, "mean_of_all_copies_eV": {"rev-vdW-DF2": -1.36, "r²SCAN+rVV10": -1.4, "optB88-vdW": -1.35, "RPBE": -1.2}, "in_rev-vdW-DF2": {"copies_by_their_bonds": {"Al to 7 Mo": 7, "Al to 4 Mo": 1}, "bonds_to_the_slab_Å": {"Al–Mo": "2.61 to 3.22"}, "to_the_nearest_other_copy_Å": "2.76 to 4.42", "contacts_of_bonding_length_between_copies": {"Al–Al": 3}, "mean_bader_charge_e": 0.44, "work_function_eV": 4.64, "largest_move_of_a_slab_atom_Å": 0.24, "the_last_copy_is_bonded": "Al to 7 Mo", "the_last_copy's_wavenumbers_cm-1": "211 213 257", "structure_Å": "Al -0.88 9.30 1.08; Al 2.59 6.31 1.08; Al -0.01 6.81 1.86; Al 9.23 0.47 1.02; Al 5.88 3.40 1.02; Al 1.66 1.97 1.03; Al 6.75 7.77 1.02; Al -1.74 4.80 1.08"}}, {"copies": 10, "per_nm²": 8.3, "each_further_copy_eV": {"rev-vdW-DF2": -0.8, "r²SCAN+rVV10": -0.95, "optB88-vdW": -0.77, "RPBE": -0.77, "range": "0.18 eV, 22% of their mean size (0.18 eV without RPBE)", "signs": "agree"}, "mean_of_all_copies_eV": {"rev-vdW-DF2": -1.24, "r²SCAN+rVV10": -1.31, "optB88-vdW": -1.24, "RPBE": -1.11}, "in_rev-vdW-DF2": {"copies_by_their_bonds": {"Al to 7 Mo": 7, "Al to 4 Mo": 3}, "bonds_to_the_slab_Å": {"Al–Mo": "2.61 to 3.25"}, "to_the_nearest_other_copy_Å": "2.72 to 4.34", "contacts_of_bonding_length_between_copies": {"Al–Al": 9}, "mean_bader_charge_e": 0.39, "work_function_eV": 4.53, "largest_move_of_a_slab_atom_Å": 0.26, "the_last_copy_is_bonded": "Al to 7 Mo", "the_last_copy's_wavenumbers_cm-1": "209 220 259", "structure_Å": "Al -0.96 9.25 1.11; Al -0.06 6.78 1.88; Al 6.67 0.99 1.88; Al 6.73 7.79 1.02; Al -1.80 4.81 1.11; Al 5.89 3.48 1.07; Al 1.75 1.96 1.06; Al -0.83 2.35 1.89; Al 9.23 0.36 1.11; Al 2.52 6.31 1.06"}}, {"copies": 14, "per_nm²": 11.6, "each_further_copy_eV": {"rev-vdW-DF2": -0.58, "r²SCAN+rVV10": -0.68, "optB88-vdW": -0.56, "RPBE": -0.53, "range": "0.15 eV, 26% of their mean size (0.12 eV without RPBE)", "signs": "agree"}, "mean_of_all_copies_eV": {"rev-vdW-DF2": -1.05, "r²SCAN+rVV10": -1.13, "optB88-vdW": -1.04, "RPBE": -0.94}, "in_rev-vdW-DF2": {"copies_by_their_bonds": {"Al to 7 Mo": 7, "Al to 4 Mo": 6, "Al to 1 Mo": 1}, "bonds_to_the_slab_Å": {"Al–Mo": "2.59 to 3.24"}, "to_the_nearest_other_copy_Å": "2.70 to 2.73", "contacts_of_bonding_length_between_copies": {"Al–Al": 24}, "mean_bader_charge_e": 0.36, "work_function_eV": 4.54, "largest_move_of_a_slab_atom_Å": 0.3, "the_last_copy_is_bonded": "Al to 1 Mo", "the_last_copy's_wavenumbers_cm-1": "175 176 207", "structure_Å": "Al 9.28 0.40 1.10; Al 2.57 6.39 1.10; Al 6.63 7.79 1.10; Al 0.03 6.83 1.89; Al 7.52 5.36 1.90; Al 6.75 0.91 2.02; Al 3.40 3.94 2.03; Al -3.44 9.73 2.03; Al -0.85 2.39 1.89; Al -0.91 9.25 1.06; Al 1.72 1.99 1.06; Al 5.89 3.35 1.06; Al -1.69 4.86 1.09; Al 4.20 1.46 2.83"}}, {"copies": 17, "per_nm²": 14.1, "each_further_copy_eV": {"rev-vdW-DF2": -0.5, "r²SCAN+rVV10": -0.58, "optB88-vdW": -0.5, "RPBE": -0.47, "range": "0.11 eV, 21% of their mean size (0.08 eV without RPBE)", "signs": "agree"}, "mean_of_all_copies_eV": {"rev-vdW-DF2": -0.96, "r²SCAN+rVV10": -1.03, "optB88-vdW": -0.95, "RPBE": -0.86}, "in_rev-vdW-DF2": {"copies_by_their_bonds": {"Al to 4 Mo": 7, "Al to 7 Mo": 7, "Al to 1 Mo": 3}, "bonds_to_the_slab_Å": {"Al–Mo": "2.64 to 3.28"}, "to_the_nearest_other_copy_Å": "2.67 to 2.79", "contacts_of_bonding_length_between_copies": {"Al–Al": 33}, "mean_bader_charge_e": 0.34, "work_function_eV": 4.64, "largest_move_of_a_slab_atom_Å": 0.31, "the_last_copy_is_bonded": "Al to 1 Mo", "the_last_copy's_wavenumbers_cm-1": "160 194 204", "structure_Å": "Al 6.76 0.99 2.05; Al 7.64 5.32 2.05; Al -0.85 2.41 2.05; Al 5.91 3.42 1.04; Al 9.25 0.49 1.10; Al -1.64 4.86 1.06; Al 5.16 5.92 2.87; Al 0.71 4.43 2.87; Al 3.36 3.89 2.06; Al 4.17 8.28 2.05; Al -0.02 6.88 2.05; Al -0.87 9.28 1.06; Al 6.70 7.73 1.07; Al 1.67 1.91 1.04; Al -3.42 9.68 2.05; Al 2.49 6.34 1.04; Al 4.22 1.32 2.87"}}, {"copies": 21, "per_nm²": 17.5, "each_further_copy_eV": {"rev-vdW-DF2": 0.08, "r²SCAN+rVV10": 0.21, "optB88-vdW": 0.05, "RPBE": 0.18, "range": "0.16 eV, 123% of their mean size (0.16 eV without RPBE)", "signs": "agree"}, "mean_of_all_copies_eV": {"rev-vdW-DF2": -0.76, "r²SCAN+rVV10": -0.8, "optB88-vdW": -0.76, "RPBE": -0.66}, "in_rev-vdW-DF2": {"copies_by_their_bonds": {"Al to 4 Mo": 7, "Al to 1 Mo": 7, "Al to 7 Mo": 7}, "bonds_to_the_slab_Å": {"Al–Mo": "2.63 to 3.17"}, "to_the_nearest_other_copy_Å": "2.74 to 2.79", "contacts_of_bonding_length_between_copies": {"Al–Al": 42}, "mean_bader_charge_e": 0.3, "work_function_eV": 4.73, "largest_move_of_a_slab_atom_Å": 0.25, "the_last_copy_is_bonded": "Al to 7 Mo", "the_last_copy's_wavenumbers_cm-1": "259 272 274", "structure_Å": "Al 3.36 3.88 2.10; Al 8.40 2.91 3.06; Al 5.04 5.83 3.06; Al 4.19 1.45 3.06; Al 2.52 6.32 1.00; Al -1.69 4.86 1.00; Al 6.73 7.78 1.00; Al 9.25 0.49 1.00; Al -0.85 9.23 1.00; Al 1.68 1.94 1.00; Al -0.85 2.43 2.10; Al -3.37 9.71 2.10; Al 4.20 8.26 2.10; Al 1.67 8.74 3.06; Al -2.54 7.28 3.06; Al 0.83 4.37 3.06; Al -0.01 6.80 2.10; Al 11.77 -0.01 3.06; Al 6.73 0.97 2.10; Al 7.57 5.34 2.10; Al 5.89 3.40 1.00"}}], "denser_layers": "With 22 copies PET-MAD's relaxations left no such layer: a copy rose out of contact with the slab (32 starts). DFT didn't try that count. So the last row is where the search ended, and a real layer may saturate before or after it.", "unevenness": "In rev-vdW-DF2 these counts lie above patches of a thinner and a denser layer: 3 (0.14 eV a cell). Either the copies gather into islands, or the cell or the search missed a lower arrangement.", "lower_structures": ["In rev-vdW-DF2, with 21 in the cell, a start in which a copy rose out of contact with the slab ended 0.48 eV a cell lower, so that layer is at best metastable."], "whether_the_methods_agree_on_further_copies": {"margin_eV": 0.05, "on_each_member's_sign": {"agree": 7, "disagree": 0, "too_close_to_tell": 1}, "on_each_pair's_order": {"agree": 25, "disagree": 1, "too_close_to_tell": 2}}, "run_times": ["a search for a fragment's layers with the learned potential PET-MAD (112 atoms): 1,842 s on 16 vCPUs (Intel Xeon).", "anneals by molecular dynamics, and relaxations with a learned potential, and not DFT, 8 runs (85 to 105 atoms): 89 to 148 s each on one shared H100.", "relaxations with a learned potential, and not DFT, 8 runs (85 to 105 atoms): 1 to 3 s each on one shared H100.", "rev-vdW-DF2 relaxation of a slab in our DFT code, 21 runs (84 to 105 atoms): 64 to 414 s each on 16 vCPUs (AMD EPYC, Intel Xeon).", "rev-vdW-DF2 single point on a slab in our DFT code, with a search for lower electronic states, 10 runs (84 to 105 atoms): 55 to 1,422 s each on 16 vCPUs (AMD EPYC, Intel Xeon).", "r²SCAN+rVV10 single point on a slab in our DFT code, with a search for lower electronic states, 9 runs (84 to 105 atoms): 183 to 805 s each on 16 vCPUs (AMD EPYC, Intel Xeon).", "optB88-vdW single point on a slab in our DFT code, with a search for lower electronic states, 9 runs (84 to 105 atoms): 76 to 162 s each on 16 vCPUs (AMD EPYC, Intel Xeon).", "RPBE single point on a slab in our DFT code, with a search for lower electronic states, 9 runs (84 to 105 atoms): 67 to 271 s each on 16 vCPUs (AMD EPYC, Intel Xeon).", "rev-vdW-DF2 force constants of an adsorbate by finite differences in our DFT code, 8 runs (85 to 105 atoms): 120 to 453 s each on 16 vCPUs (AMD EPYC, Intel Xeon)."]}